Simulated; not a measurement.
{"property": "cleavage", "host": "Cu3Pd", "host_structure": "L1₂", "plane": "(1 0 0)", "series": ["The cleavage of L1₂ Cu3Pd", "The cleavage of L1₂ crystals on (1 0 0)"], "definition": "The work of separation is the energy to part the crystal at a cut, per unit area, and so is the sum of the two new faces' energies. The rigid one moves the two sides apart with no atom relaxed, and the traction is its slope with the opening. The cut is the one with the lowest relaxed work that was found in the plane's own cell, and the lowest work also counts any wider cell that was searched. Griffith's toughness is the stress intensity at which a sharp mode-I crack on this plane releases the lowest work, by anisotropic elasticity in plane strain. It is given as a range over the directions of the crack's front. It leaves out lattice trapping and plastic flow, so a ductile metal's real toughness is far higher. The z axis is the plane's normal, so a slab's upper face is (1 0 0).", "method": "r²SCAN in VASP 6.6.1 (a patched build), on 20 atoms that are 18.4 Å thick, in a cell of 3.67 × 3.67 Å, with about 12.5 Å of vacuum once they're apart. The learned potential PET-MAD ranked 3 cuts of the plane's own cell, and searched the lowest for other forms, in 62 relaxations from shakes and bursts of heat. It searched 2 doubled cells likewise, for reconstructions and stepped cuts, in 244 more. r²SCAN then relaxed the starts that are listed, and every value and structure here is DFT's. No atom was added or removed, and a reconstruction of a longer period would be missed. Proposed forms in which a layer peels off were left out, since in a metastable crystal they begin another phase. So were clean faces on which the search's heat or hard shakes had put an atom on another element's site, or sunk one metal below another, which takes diffusion. The slab's middle, with 4 of its atoms, was held as in the crystal. The rest was relaxed on 64 k-points, and the energy is on 162 k-points, with Methfessel–Paxton smearing of 0.2 eV and, where its faces differ, a dipole correction. A relaxation had that only if the slab has a gap and its two vacuum levels differ by over 1 eV. The closed cell has the same points in the plane, and its cut was opened by lengthening its third vector, with fewer points along that as it opens, which can move the curve's tail by up to 3% of the work. All values are from plane waves to 600 eV and the PAW datasets Cu_GW and Pd_sv_GW. Stresses were corrected for the basis's Pulay stress. Moments, parallel on each face, were tried on any d elements among the atoms that lose bonds. A magnetic state is given if it's over 4 meV lower, so where moments are just setting in, a traction can be too high by a few per cent of the peak. PBEsol, RPBE and r²SCAN+rVV10 repeated the key energies, and the traction at r²SCAN's peak, as single points on its structures, strained to their own lattices, but for r²SCAN+rVV10, which is on r²SCAN's. The other functionals had the starting moments of r²SCAN's magnetic states, and tried no others. Bader's charges are from critic2. Neighbours are listed out to 3.17 Å, or to 1.22 times the nearest one's distance if that is more, and gaps are those on the k-mesh. There is no spin–orbit coupling, zero-point motion or temperature.", "known_errors": "The main method missed its check against published measurements, most of them taken from abstracts or at second hand: Griffith's toughness was off by 64% (1.3 MPa√m) at the median of 12 measured planes of metallic crystals, and too low in 9, as plastic flow adds to the real one, and the order was right in 60% of the pairs whose measurements differ by over 30%. The plane of lowest toughness was one that is seen to cleave most readily in 36 of 47 crystals. In a sample of planes, a finer k-mesh or a thicker slab moved the work by under 1%, but by 3% where a face reconstructs deeply. Single points in a second code, our DFT code, on the same structures gave most works within 2%, and all within about 4%. With dispersion a slab still attracts its images: twice the vacuum raised such functionals' works by up to 0.013 J/m², which is 3% of a layered crystal's. A harder search of the wider cells was then added wherever a wider form competes, except in metallic elements, but such a plane may have a still lower one. The traction is that of the cut of the lowest rigid work, and on the learned potential another cut's peak is over 10% lower in 4% of planes.", "rigid_work_of_separation_J_per_m2": {"r2SCAN": 3.53, "PBEsol": 3.76, "RPBE": 2.57, "r2SCAN+rVV10": 4.15}, "relaxed_work_of_separation_J_per_m2": {"r2SCAN": 3.47, "PBEsol": 3.72, "RPBE": 2.53, "r2SCAN+rVV10": 4.09}, "agreement_on_the_lowest_work": "The methods span 1.56 J/m², or 45% of their mean size.", "peak_traction_GPa": {"r2SCAN": 23.5, "PBEsol": 25.7, "RPBE": 18.6, "r2SCAN+rVV10": 25.4}, "agreement_on_the_traction": "The methods span 7.1 GPa, or 30% of their mean size.", "opening_at_the_peak_r2SCAN_ang": 0.6, "Griffith_toughness_r2SCAN_MPa_sqrt_m": [0.72, 0.76], "stiffness_along_the_normal_r2SCAN_GPa": 208, "cut": {"bonds_broken_in_the_cell": "4 Cu–Cu of 2.60 Å, 4 Cu–Pd of 2.60 Å", "outermost_atoms": "2 Cu on the upper face and 1 Cu + 1 Pd on the lower", "gap_between_its_atomic_planes_ang": 1.84, "bonds_broken_per_nm2": 59.4, "rigid_work_per_broken_bond_r2SCAN_eV": 0.37}, "perfect_crystal_r2SCAN": {"space_group": "Pm-3m (221)", "conventional_cell_to_which_the_indices_refer": {"a_ang": 3.671}, "atoms": [{"element": "Cu", "neighbours_ang": "8 Cu at 2.596, 4 Pd at 2.596", "bader_charge_e": 0.13}, {"element": "Pd", "neighbours_ang": "12 Cu at 2.596", "bader_charge_e": -0.38}]}, "rigid_opening_r2SCAN": {"columns": ["opening_ang", "energy_J_per_m2", "traction_GPa"], "rows": ["0 | 0.0 | -0.07", "0.15 | 0.097 | 12.2", "0.3 | 0.335 | 19.4", "0.45 | 0.655 | 22.7", "0.6 | 1.004 | 23.5", "0.8 | 1.462 | 22.1", "1.05 | 1.969 | 18.4", "1.4 | 2.52 | 13.1", "1.9 | 3.016 | 7.17", "2.6 | 3.343 | 2.88", "3.6 | 3.491 | 0.64", "apart | 3.531 | –"]}, "starts_on_the_coarser_mesh_r2SCAN": [{"start": "the rigid cut", "work_J_per_m2": 3.47, "ended": "as the one given"}, {"start": "a shake of the best", "work_J_per_m2": 3.47}], "relaxed_slab_r2SCAN": {"work_function_eV": {"upper_face": 4.59, "lower_face": 4.89}, "outermost_atoms_of_the_upper_face": [{"element": "Cu", "depth_ang": 0.0, "moved_outwards_ang": -0.03, "moved_sideways_ang": 0.0, "neighbours_ang": "2 Pd at 2.556, 2 Cu at 2.559, 4 Cu at 2.596", "bader_charge_e": 0.05}, {"element": "Cu", "depth_ang": 1.78, "moved_outwards_ang": 0.02, "moved_sideways_ang": 0.0, "neighbours_ang": "4 Cu at 2.559, 4 Pd at 2.596, 4 Cu at 2.604", "bader_charge_e": 0.14}, {"element": "Pd", "depth_ang": 1.78, "moved_outwards_ang": 0.03, "moved_sideways_ang": 0.0, "neighbours_ang": "4 Cu at 2.556, 4 Cu at 2.596, 4 Cu at 2.608", "bader_charge_e": -0.37}], "outermost_atoms_of_the_lower_face": [{"element": "Pd", "depth_ang": 0.0, "moved_outwards_ang": 0.03, "moved_sideways_ang": 0.0, "neighbours_ang": "8 Cu at 2.602", "bader_charge_e": -0.3}, {"element": "Cu", "depth_ang": 0.14, "moved_outwards_ang": -0.11, "moved_sideways_ang": 0.0, "neighbours_ang": "4 Cu at 2.503, 4 Pd at 2.600", "bader_charge_e": 0.11}, {"element": "Cu", "depth_ang": 1.85, "moved_outwards_ang": 0.02, "moved_sideways_ang": 0.0, "neighbours_ang": "2 Cu at 2.503, 4 Cu at 2.596, 4 Pd at 2.605, 2 Cu at 2.608", "bader_charge_e": 0.16}], "structure": {"cell_ang": [[3.671, 0.0, 0.0], [0.0, 3.671, 0.0], [0.0, 0.0, 29.0]], "atoms_ang": ["Cu -1.836 -1.836 6.360", "Pd 0.000 0.000 6.216", "Cu 0.000 -1.836 8.062", "Cu -1.836 0.000 8.062", "Cu -1.836 -1.836 9.915", "Pd 0.000 0.000 9.913", "Cu 0.000 -1.836 11.751", "Cu -1.836 0.000 11.751", "Cu -1.836 -1.836 13.593", "Pd 0.000 0.000 13.593", "Cu 0.000 -1.836 15.428", "Cu -1.836 0.000 15.428", "Cu -1.836 -1.836 17.267", "Pd 0.000 0.000 17.272", "Cu 0.000 -1.836 19.108", "Cu -1.836 0.000 19.108", "Cu -1.836 -1.836 20.955", "Pd 0.000 0.000 20.961", "Cu 0.000 -1.836 22.739", "Cu -1.836 0.000 22.739"]}}, "run_times": ["r²SCAN relaxation of the crystal, in VASP (4 atoms): 341 s on 16 vCPUs (AMD EPYC).", "a search of cuts and their faces on the learned potential PET-MAD (20 atoms): 100 s on 16 vCPUs (Intel Xeon).", "r²SCAN relaxation of a slab, in VASP (20 atoms): 1,691 s on 16 vCPUs (Intel Xeon).", "r²SCAN trial of moments, in VASP (20 atoms): 1,130 s on 16 vCPUs (AMD EPYC).", "r²SCAN relaxation of a slab, from a shake, in VASP (20 atoms): 4,289 s on 16 vCPUs (Intel Xeon).", "r²SCAN single point of the closed cell, in VASP (20 atoms): 901 s on 16 vCPUs (AMD EPYC).", "r²SCAN single point of a slab, in VASP, 2 runs (20 atoms): 1,232 to 1,432 s each on 16 vCPUs (AMD EPYC, Intel Xeon).", "r²SCAN single point of a partly opened cut, in VASP, 10 runs (20 atoms): 551 to 1,179 s each on 16 vCPUs (AMD EPYC, Intel Xeon).", "PBEsol relaxation of the crystal, in VASP (4 atoms): 59 s on 16 vCPUs (AMD EPYC).", "PBEsol single point of the closed cell, in VASP (20 atoms): 506 s on 16 vCPUs (Intel Xeon).", "PBEsol single point of a slab, in VASP, 2 runs (20 atoms): 706 to 758 s each on 16 vCPUs (AMD EPYC).", "PBEsol single point of a partly opened cut, in VASP (20 atoms): 550 s on 16 vCPUs (AMD EPYC).", "RPBE relaxation of the crystal, in VASP (4 atoms): 41 s on 16 vCPUs (AMD EPYC).", "RPBE single point of the closed cell, in VASP (20 atoms): 434 s on 16 vCPUs (Intel Xeon).", "RPBE single point of a slab, in VASP, 2 runs (20 atoms): 747 to 789 s each on 16 vCPUs (AMD EPYC, Intel Xeon).", "RPBE single point of a partly opened cut, in VASP (20 atoms): 645 s on 16 vCPUs (AMD EPYC).", "r²SCAN+rVV10 single point of the closed cell, in VASP (20 atoms): 553 s on 16 vCPUs (AMD EPYC).", "r²SCAN+rVV10 single point of a slab, in VASP, 2 runs (20 atoms): 1,015 to 1,243 s each on 16 vCPUs (AMD EPYC).", "r²SCAN+rVV10 single point of a partly opened cut, in VASP (20 atoms): 1,035 s on 16 vCPUs (AMD EPYC).", "a search of faces in a wider cell on the learned potential PET-MAD, 2 runs (40 atoms): 554 to 676 s each on 16 vCPUs (AMD EPYC).", "r²SCAN phonons and stiffness of the unstrained crystal, in VASP (32 atoms): 3,259 s on 32 vCPUs (Intel Xeon)."]}